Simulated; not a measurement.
{"formula": "GaIrO4", "space_group": "P2_1/c", "property": "orbital make-up of the electronic states", "method": {"name": "r²SCAN, with Löwdin's projections of the states", "program": "our DFT code", "known_error": "In our tests on 61 crystals, our DFT code and VASP agreed within 0.05 eV on a centre and 1 point on a share nine times in ten, but another choice of orbitals often changes a share by 10 to 60% of itself, and typically moves a centre by 0.1 eV, or by 0.3 for an early metal's d and 0.7 for a metal's p."}, "notes": ["Our DFT code projects the states on free atoms' orbitals, made orthogonal by Löwdin's method, and our own script averages over energy, so counts and shares are approximate.", "A shell's centre is the mean energy of the middle 80% of its filled states, over all its element's atoms, and its marks are the means around their 10% and 90% points. Its count includes its share of the bonds, so a formally empty shell has one too.", "What a shell has below the lowest energy that is counted, as in the 2s bands of N, O and F, is left out, so its count can be short.", "Energies are from the Fermi level, and states are counted down to −12 eV, or −17 for Ga 4s. A shell may have gaps between its marks, so its centre is a mean and needn't be a level. Weight in a distant band can pull a mark far out, and the centre too.", "Densities of states are of both spins, and are converged to about 5%, except beside narrow peaks and in dips. Those at the Fermi level are averaged over about 0.1 eV, so beside a steep edge they take in its tail.", "The rest of the states lies in shells that aren't named, such as most elements' outer s, or in no orbital, as between the atoms. Most metals' empty p shells aren't projected on, so their neighbours' counts and shares take in part of that weight.", "These states are calculated without spin–orbit coupling, which would split Ir 5d.", "The remaining notes are on the crystal's structure and ground state.", "Without a U, r²SCAN can turn an insulating oxide or halide with moments into a metal.", "The magnetic orders were compared without spin–orbit coupling, which is strong on Ir, and can change which is lowest.", "r²SCAN can give a metal moments that are too large, or that the real one lacks, and can choose the wrong order."], "caution": "The crystal's structure or ground state is in some doubt; see the notes after the results.", "structure": {"cell": {"a": 5.48, "b": 4.499, "c": 5.418, "beta": 111.61}, "sites": [["Ga", "2a", 0, 0, 0], ["Ir", "2d", 0.5, 0, 0.5], ["O", "4e", 0.1542, 0.1889, 0.346], ["O", "4e", 0.3511, 0.6998, 0.6557]], "relaxed_in": "r²SCAN", "starting_structure": "a calculated one from the Open Quantum Materials Database"}, "values": {"filled_shells": {"Ga 4s": {"electrons_per_atom": 0.5, "centre_eV": -6.47, "lower_mark_eV": -8.5, "upper_mark_eV": -2.0}, "Ga 4p": {"electrons_per_atom": 0.7, "centre_eV": -4.87, "lower_mark_eV": -7.5, "upper_mark_eV": -1.8}, "Ir 5d": {"electrons_per_atom": 6.4, "centre_eV": -4.03, "lower_mark_eV": -7.8, "upper_mark_eV": -0.5}, "O 2p": {"electrons_per_atom": 4.8, "centre_eV": -3.98, "lower_mark_eV": -7.5, "upper_mark_eV": -1.2}}, "states_at_the_fermi_level_per_eV_per_atom": 0.085, "mean_states_per_eV_per_atom_in_ranges_from_the_fermi_level": {"−1.5 to 0 eV": 0.48, "−0.3 to 0 eV": 0.38, "0 to 0.3 eV": 0.096, "0 to 1.5 eV": 0.22}, "shares_at_the_fermi_level_percent": {"O 2p": 50, "Ir 5d": 46, "Ga 4p": 1, "Ga 4s": 1, "the rest": 3}, "states_at_the_fermi_level_per_eV_per_atom_of_its_element": {"Ga 4s": 0.003, "Ga 4p": 0.005, "Ir 5d": 0.23, "O 2p": 0.064}}, "ground_state": {"method": "r²SCAN", "program": "our DFT code", "energy_above_hull_meV_per_atom": 0, "magnetic_order": "antiferromagnetic"}, "notes_on_the_results": {"notes": ["Within 1.5 eV of the Fermi level the density of states, per eV and atom and averaged over about 0.1 eV, is highest (0.68) at −0.45 eV. It stays above half of that from −1.23 to −0.12 eV. Within 1.5 eV of the Fermi level it is lowest (0.000) at the upper end of that range.", "The remaining notes are on the crystal's structure and ground state.", "Spin–orbit coupling takes the ground state's density of states at the Fermi level from 0.09 to 0.14 per eV per atom.", "By the formula's charges, its Ir has four 5d electrons, and in an octahedron spin–orbit coupling usually leaves such an ion with no moment (J = 0). So the real crystal may well have no moments on Ir, and no order of them. In our tests K₂OsBr₆ and Ba₂YIrO₆ kept their moments even with the coupling, though both are really non-magnetic (Warzanowski et al., doi:10.1103/PhysRevB.108.125120, 2023; and Hammerath et al., arXiv:1707.06027, 2017)."]}, "run_times": {"this_property": ["Our DFT code, r²SCAN single point with density of states (24 atoms, 224 k-points, 1,260-point k-mesh for the density of states, spin-polarised): 2.4 min on 16 vCPUs (AMD EPYC)."]}}